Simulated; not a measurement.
{"formula": "CuCo3(PO4)4", "space_group": "Pm", "property": "Bader charges", "method": {"name": "r²SCAN+U (U = 3 eV on Cu and 2.3 eV on Co), with Bader's analysis of the density", "program": "our DFT code", "known_error": "In our tests on over 100 crystals, our DFT code's and VASP's mean charges of an element differed by 0.01 e in the median, and by about 0.3 e at most, in perchlorates, where our DFT code's match a calculation with all the electrons."}, "notes": ["Sites are numbered by element in the order of the structure's list, and are given only where an element's atoms differ by 0.05 e or more.", "A Bader charge is not an oxidation state: in a salt it's usually smaller, and in an alloy it also counts how the atoms share the space.", "Our own script averages the atoms' charges, and gives any maximum of the density on a bond between two like atoms of a non-metal or metalloid to those atoms.", "The remaining notes are on the crystal's structure and ground state.", "In our tests on oxides, the gap in r²SCAN with a U missed measured ones by 0.5 eV on average, and was about as often too wide as too narrow.", "r²SCAN+U can choose the wrong magnetic order, or give one to a crystal that really has none."], "caution": "The crystal's structure or ground state is in some doubt; see the notes after the results.", "structure": {"cell": {"a": 4.774, "b": 5.816, "c": 9.813, "beta": 93.03}, "sites": [["Cu", "1a", -0.0187, 0, 0.0048], ["Co", "1a", 0.2897, 0, 0.5224], ["Co", "1b", 0.4162, 0.5, 0.0945], ["Co", "1b", 0.7734, 0.5, 0.5954], ["P", "1a", 0.4593, 0, 0.2069], ["P", "1a", 0.7748, 0, 0.7069], ["P", "1b", 0.2472, 0.5, 0.4059], ["P", "1b", 0.9308, 0.5, 0.9047], ["O", "1a", 0.0856, 0, 0.6889], ["O", "1a", 0.1375, 0, 0.1767], ["O", "1a", 0.505, 0, 0.3611], ["O", "1a", 0.7233, 0, 0.86], ["O", "1b", 0.1836, 0.5, 0.2536], ["O", "1b", 0.5678, 0.5, 0.43], ["O", "1b", 0.6214, 0.5, 0.9231], ["O", "1b", 1.0012, 0.5, 0.7542], ["O", "2c", 0.0979, 0.3025, 0.981], ["O", "2c", 0.1098, 0.2923, 0.478], ["O", "2c", 0.5896, 0.2134, 0.1416], ["O", "2c", 0.6108, 0.2024, 0.6338]], "relaxed_in": "r²SCAN+U (U = 3 eV on Cu and 2.3 eV on Co)", "starting_structure": "a calculated one from the Alexandria database"}, "values": {"mean_charges_e": {"Cu": 1.4, "Co": 1.79, "P": 3.87, "O": -1.39}, "charges_of_unlike_sites_e": {"Co1": 1.84, "Co2": 1.85, "Co3": 1.68, "O1": -1.46, "O2": -1.27, "O3": -1.42, "O4": -1.34, "O5": -1.43, "O6": -1.35, "O7": -1.47, "O8": -1.39, "O9": -1.34, "O10": -1.41, "O11": -1.41, "O12": -1.39}, "mean_basin_volumes_Å3": {"Cu": 9.3, "Co": 8.3, "P": 2.8, "O": 14.2}}, "ground_state": {"method": "r²SCAN+U", "program": "our DFT code", "energy_above_hull_meV_per_atom": 96, "magnetic_order": "antiferromagnetic", "kind_of_order_is_decided_in_this_method": false}, "notes_on_the_results": {"notes": ["The remaining notes are on the crystal's structure and ground state.", "Started from a learned potential's guess instead, DFT relaxes the crystal into another form, with space group Pm and 11.42 Å³ per atom, which is 12 meV per atom lower, and which the energy above the hull doesn't count.", "In its magnetic order, a distortion strains the crystal by up to 0.2% and shifts atoms by up to 0.02 Å, which is averaged out in the structure that is given."]}, "run_times": {"this_property": ["Our DFT code, r²SCAN+U single point with Bader charges (48 atoms, 189 k-points, spin-polarised): 10 min on 32 vCPUs (AMD EPYC)."]}}